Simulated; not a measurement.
{"material": "amorphous SiO₂/largely crystalline HfO₂ with an oxide layer of 75% P and 25% Ba", "family": "dipole layers between amorphous silica and largely crystalline hafnia", "design": {"dopant": "P", "codopant": "Ba", "share": 25}, "added_cations_1e14_per_cm2": {"Ba": 1.81, "P": 5.44}, "method": "Learned potentials made this structure. NEP89 quenched the two films, and PET-MAD relaxed them, and then, with every mass set to 25 u, melted the middle of the stack at 5000 K, held it at 3200 K for 4.5 ps, cooled it to 1400 K in 9 ps and then to 100 K, and relaxed it. r²SCAN at 500 eV (PAW, Γ point, dipole correction) then relaxed it for up to 12 steps, towards 0.12 eV/Å. Atoms tagged 0 stayed where the potentials put them, and those tagged 2 moved as one body. The undoped stacks' and crystalline oxides' values were calculated beforehand in the DFT code, with the same PAW files. A threshold shift is the vacuum step of a blank, which is the same stack with a layer of HfO₂, less this stack's. In trials with P alone, no chain of bonds joined the silica to the hafnia in 3 of 16 cells. The shift of such a cell is that of two separate faces with the oxide between them, and not of a bonded gate stack.", "check_against_measurements": "This method missed its check: for six elements, differences between mean shifts were 0.32 V off, where 0.25 was allowed and predicting no change gives 0.44. That supports a large change's direction, and not its size. The other quantities are unchecked. No measured shift was compared for Ba. No measured shift was compared for P.", "limits": "There is no silicon channel, gate metal or fixed charge, and the layer was put at the interface by hand. The potentials have no explicit long-range electrostatics. PET-MAD's energies favour large dipoles more than r²SCAN's do, so it probably exaggerates differences between layers. The slab's free faces can set its gap. The melt's height is fixed by an assumed volume for each oxide, which the added thickness mostly repeats.", "note": "This is one small glass. Its step scatters from glass to glass by 0.6 to 1.2 V, depending on the layer, so only the mean of many is a prediction. A state's shares are as the DFT code divides it among the atoms, and another division would give other shares.", "zero_of_the_shifts": "The blank only adds HfO₂ to HfO₂, which should shift nothing, yet its vacuum step lies 0.26 ± 0.05 V from that of the stack with no layer, for an unknown cause. So the zero of these shifts is unsure by about that much, and those from the blank were mostly more negative than the measured ones.", "threshold_shift_of_all_cells_V": {"mean": -0.817, "standard_error": 0.097, "cells": 127, "mean_from_the_stack_with_no_layer": -0.553}, "r2SCAN": {"vacuum_step_hafnia_less_silica_eV": -0.095, "slab_gap_eV": 4.05, "highest_filled_state_shares": {"Si": 0.0, "O": 0.95, "Hf": 0.02, "P": 0.03, "Ba": 0.0}, "lowest_empty_state_shares": {"Si": 0.32, "O": 0.67, "Hf": 0.0, "P": 0.0, "Ba": 0.0}, "threshold_shift_V": -1.146, "largest_force_left_eV_per_angstrom": 0.491, "dopants": {"Ba": {"effective_coordination_number": 6.83, "oxygen_bond_angstrom": 2.749, "share_of_its_oxygens_on_Si": 0.08, "share_of_its_oxygens_on_Hf": 0.62}, "P": {"effective_coordination_number": 3.83, "oxygen_bond_angstrom": 1.536, "share_of_its_oxygens_on_Si": 0.27, "share_of_its_oxygens_on_Hf": 0.41}}, "Si_O_Si_bridges": 45, "oxygens_on_one_Si": 6, "O_O_bonds": 0}, "structure_from_the_learned_potentials": {"cell_angstrom": [10.5, 10.5, 30.0], "elements": "Si Si O O O O Si Si O Si Si Si O O Si O O O O O Si Si Si O Si Si O O Si Si O Si O O O O O Si Si O O O O O O O O O O O Si O Si O O O Si O O O Si O O O O O O O O Si Si O O O O O Hf Hf Hf O O O Hf O O O O O Hf O Hf O Hf O O O O Hf O O Hf O Hf Hf Hf O O Hf Hf O Hf O O O O O Hf O O O O O Hf Hf Hf O Hf O Hf O O O O O O Hf O O O O O Hf O Hf O O P P Ba O P O O O O O P O O O O P O O O Ba P O O", "tags": "1110111010001000001010101001111100010000111001100100101001011110011001011121111112121222212121211222122211121122221211122121211222111122222211211111111111111111111111111", "positions_angstrom": [[1.856, 0.128, 12.179], [8.241, 0.955, 9.162], [1.738, 5.698, 9.493], [2.651, 1.291, 7.185], [2.126, 0.032, 10.586], [8.276, 9.598, 12.159], [4.162, 8.809, 12.202], [8.625, 1.405, 6.076], [9.801, 3.607, 13.916], [2.862, 2.906, 7.116], [1.826, 6.92, 8.468], [10.411, 3.842, 6.026], [5.692, 5.4, 12.631], [6.499, 3.457, 7.349], [7.624, 4.631, 7.393], [4.256, 3.054, 6.194], [7.015, 5.874, 6.569], [8.949, 10.359, 5.653], [5.618, 9.479, 11.924], [7.37, 8.236, 5.527], [9.381, 0.202, 11.801], [3.783, 0.12, 7.223], [2.676, 4.462, 9.883], [3.461, 9.398, 6.192], [7.043, 8.71, 11.724], [7.291, 8.768, 8.734], [8.755, 1.414, 7.719], [8.319, 2.497, 16.509], [0.63, 3.455, 14.82], [7.563, 3.867, 10.236], [7.334, 2.93, 14.132], [4.92, 4.424, 11.602], [2.096, 7.242, 5.322], [6.136, 8.044, 7.844], [7.091, 1.838, 5.59], [4.09, 3.363, 12.489], [9.135, 4.276, 6.939], [0.604, 6.722, 5.81], [6.324, 7.329, 6.38], [3.176, 3.6, 8.574], [2.046, 1.618, 12.688], [0.306, 10.204, 12.404], [7.806, 2.338, 9.827], [7.843, 4.937, 8.957], [9.776, 2.42, 5.444], [7.292, 8.115, 10.226], [1.579, 8.373, 9.15], [1.421, 3.504, 6.609], [3.222, 7.095, 7.645], [8.305, 4.037, 11.721], [3.409, 7.758, 6.167], [8.639, 8.682, 7.774], [8.592, 3.061, 13.02], [4.869, 7.239, 5.658], [3.607, 8.35, 10.758], [10.0, 7.893, 5.545], [8.78, 8.806, 6.126], [2.979, 9.669, 12.902], [7.026, 10.352, 8.981], [8.954, 1.6, 12.472], [2.478, 3.147, 12.548], [6.003, 3.819, 10.615], [1.94, 3.606, 11.056], [5.224, 0.85, 6.998], [3.758, 9.966, 8.684], [1.819, 3.945, 13.808], [3.922, 5.204, 10.617], [0.204, 5.249, 5.189], [0.657, 6.54, 7.427], [2.759, 9.308, 9.749], [5.748, 2.313, 6.477], [9.378, 0.346, 10.17], [8.689, 0.86, 19.09], [6.203, 2.628, 21.131], [7.933, 2.536, 24.806], [0.883, 0.681, 19.18], [7.71, 6.268, 19.165], [4.709, 4.284, 20.673], [4.938, 7.783, 20.633], [3.482, 7.87, 19.048], [3.696, 2.494, 20.917], [2.683, 6.041, 24.799], [10.046, 7.901, 20.662], [10.374, 2.539, 24.748], [3.399, 0.72, 19.186], [7.935, 6.035, 24.801], [2.676, 9.54, 24.803], [10.328, 7.792, 22.792], [9.079, 7.788, 24.378], [0.982, 7.951, 19.269], [6.492, 9.536, 23.278], [0.925, 2.616, 21.025], [9.08, 0.785, 24.38], [0.977, 5.941, 21.05], [7.606, 4.283, 22.989], [6.256, 5.929, 20.838], [8.913, 9.611, 20.917], [3.826, 0.787, 24.378], [5.078, 0.786, 22.794], [7.608, 0.784, 22.992], [2.238, 2.436, 19.369], [5.079, 7.785, 22.792], [3.826, 7.789, 24.375], [3.829, 4.288, 24.38], [10.054, 0.809, 20.696], [6.236, 9.506, 21.121], [8.256, 4.255, 19.395], [1.243, 6.041, 23.272], [7.422, 9.609, 19.372], [6.229, 7.878, 19.08], [6.493, 6.035, 23.277], [7.607, 7.787, 22.99], [5.078, 4.286, 22.795], [10.33, 0.787, 22.793], [0.975, 9.599, 21.2], [10.375, 6.04, 24.746], [2.274, 6.229, 19.524], [5.744, 9.317, 15.291], [3.047, 4.332, 19.42], [2.356, 7.792, 22.984], [2.358, 0.79, 22.987], [3.701, 9.484, 21.002], [6.492, 2.533, 23.278], [7.439, 2.439, 19.538], [1.24, 9.541, 23.273], [8.893, 2.496, 21.019], [4.787, 0.76, 20.701], [10.371, 9.541, 24.748], [1.243, 2.54, 23.275], [2.681, 2.54, 24.804], [5.684, 3.678, 18.708], [8.746, 8.019, 19.033], [9.003, 6.146, 20.816], [6.334, 1.177, 15.674], [5.117, 9.536, 24.746], [9.08, 4.285, 24.376], [5.123, 2.536, 24.752], [5.125, 6.04, 24.752], [7.928, 9.536, 24.811], [2.357, 4.289, 22.989], [3.759, 6.127, 20.966], [9.91, 4.276, 20.678], [10.329, 4.286, 22.79], [2.245, 9.579, 19.598], [3.492, 1.733, 15.183], [1.564, 5.916, 17.584], [5.64, 4.533, 17.37], [2.39, 1.451, 16.111], [4.228, 7.705, 16.453], [6.02, 3.54, 16.161], [0.288, 5.07, 17.536], [6.152, 0.802, 19.251], [0.358, 4.351, 16.151], [2.306, 2.396, 17.342], [0.932, 1.938, 15.345], [7.267, 9.848, 17.245], [5.791, 6.696, 13.463], [0.431, 4.049, 18.764], [4.452, 7.5, 13.163], [2.072, 0.006, 16.515], [5.933, 6.431, 14.891], [6.917, 10.114, 15.759], [4.317, 5.132, 17.093], [9.511, 5.827, 17.712], [6.966, 7.45, 12.778], [9.94, 0.191, 16.788], [7.106, 2.523, 15.646], [6.743, 5.572, 17.487], [8.19, 10.128, 14.965]]}, "structure_after_r2SCAN": {"cell_angstrom": [10.5, 10.5, 30.0], "elements": "Si Si O O O O Si Si O Si Si Si O O Si O O O O O Si Si Si O Si Si O O Si Si O Si O O O O O Si Si O O O O O O O O O O O Si O Si O O O Si O O O Si O O O O O O O O Si Si O O O O O Hf Hf Hf O O O Hf O O O O O Hf O Hf O Hf O O O O Hf O O Hf O Hf Hf Hf O O Hf Hf O Hf O O O O O Hf O O O O O Hf Hf Hf O Hf O Hf O O O O O O Hf O O O O O Hf O Hf O O P P Ba O P O O O O O P O O O O P O O O Ba P O O", "tags": "1110111010001000001010101001111100010000111001100100101001011110011001011121111112121222212121211222122211121122221211122121211222111122222211211111111111111111111111111", "positions_angstrom": [[1.804, 0.135, 12.129], [8.226, 0.968, 9.168], [1.79, 5.718, 9.508], [2.651, 1.291, 7.185], [2.06, 0.032, 10.535], [8.248, 9.57, 12.199], [4.14, 8.837, 12.13], [8.625, 1.405, 6.076], [10.15, 3.44, 13.716], [2.862, 2.906, 7.116], [1.826, 6.92, 8.468], [10.411, 3.842, 6.026], [5.442, 5.332, 12.895], [6.499, 3.457, 7.349], [7.624, 4.631, 7.393], [4.256, 3.054, 6.194], [7.015, 5.874, 6.569], [8.949, 10.359, 5.653], [5.594, 9.468, 11.77], [7.37, 8.236, 5.527], [9.314, 0.218, 11.817], [3.783, 0.12, 7.223], [2.721, 4.471, 9.893], [3.461, 9.398, 6.192], [7.029, 8.708, 11.66], [7.291, 8.768, 8.734], [8.755, 1.414, 7.719], [8.161, 3.253, 16.684], [0.884, 3.467, 14.749], [7.684, 3.901, 10.25], [7.623, 3.435, 14.103], [4.956, 4.401, 11.65], [2.096, 7.242, 5.322], [6.136, 8.044, 7.844], [7.091, 1.838, 5.59], [4.188, 3.145, 12.305], [9.135, 4.276, 6.939], [0.604, 6.722, 5.81], [6.324, 7.329, 6.38], [3.176, 3.6, 8.574], [1.971, 1.623, 12.628], [0.255, 10.231, 12.398], [7.772, 2.364, 9.795], [7.843, 4.937, 8.957], [9.776, 2.42, 5.444], [7.38, 8.114, 10.188], [1.545, 8.39, 9.09], [1.421, 3.504, 6.609], [3.222, 7.095, 7.645], [8.581, 4.107, 11.619], [3.409, 7.758, 6.167], [8.639, 8.682, 7.774], [8.794, 3.143, 12.941], [4.869, 7.239, 5.658], [3.536, 8.331, 10.721], [10.0, 7.893, 5.545], [8.78, 8.806, 6.126], [2.958, 9.699, 12.83], [7.026, 10.352, 8.981], [8.807, 1.639, 12.365], [2.576, 3.087, 12.49], [6.182, 3.972, 10.77], [1.974, 3.618, 11.047], [5.224, 0.85, 6.998], [3.758, 9.966, 8.684], [2.114, 3.944, 13.787], [3.991, 5.176, 10.62], [0.204, 5.249, 5.189], [0.657, 6.54, 7.427], [2.717, 9.313, 9.715], [5.748, 2.313, 6.477], [9.339, 0.335, 10.178], [9.073, 1.312, 18.58], [6.574, 3.18, 20.621], [8.331, 3.128, 24.337], [1.249, 1.301, 18.75], [8.046, 6.83, 18.802], [5.035, 4.844, 20.26], [5.266, 8.376, 20.211], [3.85, 8.472, 18.588], [4.034, 3.088, 20.554], [3.081, 6.632, 24.33], [10.49, 8.457, 20.179], [10.772, 3.13, 24.28], [3.805, 1.37, 18.804], [8.333, 6.626, 24.332], [3.074, 10.131, 24.334], [10.726, 8.383, 22.323], [9.477, 8.38, 23.909], [1.328, 8.59, 18.657], [6.89, 10.127, 22.809], [1.269, 3.191, 20.626], [9.478, 1.377, 23.912], [1.373, 6.614, 20.513], [8.003, 4.874, 22.52], [6.636, 6.539, 20.454], [9.302, 10.141, 20.491], [4.224, 1.379, 23.91], [5.476, 1.378, 22.325], [8.006, 1.375, 22.524], [2.585, 3.014, 19.005], [5.477, 8.377, 22.323], [4.224, 8.38, 23.907], [4.227, 4.88, 23.911], [10.42, 1.352, 20.235], [6.621, 10.112, 20.685], [8.521, 4.85, 19.076], [1.641, 6.632, 22.804], [7.8, 10.176, 18.998], [6.582, 8.448, 18.671], [6.891, 6.626, 22.808], [8.004, 8.379, 22.522], [5.476, 4.878, 22.326], [10.728, 1.379, 22.324], [1.382, 10.146, 20.699], [10.773, 6.632, 24.277], [2.66, 6.819, 18.956], [6.447, 9.936, 14.522], [3.323, 4.89, 19.022], [2.754, 8.383, 22.515], [2.756, 1.382, 22.518], [4.097, 10.084, 20.51], [6.89, 3.125, 22.81], [7.829, 2.974, 18.938], [1.638, 10.132, 22.804], [9.244, 3.006, 20.475], [5.198, 1.384, 20.261], [10.768, 10.132, 24.279], [1.641, 3.131, 22.806], [3.079, 3.131, 24.335], [5.9, 4.266, 18.338], [9.128, 8.592, 18.55], [9.393, 6.742, 20.376], [6.557, 1.703, 15.524], [5.515, 10.127, 24.277], [9.478, 4.876, 23.907], [5.521, 3.127, 24.283], [5.523, 6.631, 24.283], [8.326, 10.128, 24.342], [2.755, 4.881, 22.52], [4.118, 6.712, 20.452], [10.212, 4.816, 20.272], [10.727, 4.877, 22.321], [2.656, 10.203, 19.055], [3.668, 1.589, 14.885], [1.776, 6.305, 17.122], [5.82, 5.189, 17.07], [2.715, 1.633, 15.996], [5.136, 8.602, 16.335], [5.982, 4.128, 15.827], [0.511, 5.462, 17.158], [6.53, 1.345, 18.757], [0.5, 4.576, 15.862], [2.829, 2.841, 16.941], [1.173, 1.979, 15.392], [7.484, 10.173, 16.788], [5.765, 6.749, 13.413], [0.668, 4.476, 18.386], [4.45, 7.585, 13.144], [2.533, 0.247, 16.702], [6.161, 6.78, 14.817], [7.373, 10.759, 15.361], [4.553, 5.945, 16.923], [9.767, 6.282, 17.278], [6.881, 7.301, 12.481], [10.43, -0.314, 16.627], [7.17, 3.126, 15.572], [7.033, 6.1, 17.138], [8.746, 11.084, 14.849]]}, "run_times": ["melt and quench of 2 cells with the learned potential PET-MAD, 64 runs (169 atoms): 2,009 to 7,471 s each on 4 vCPUs (AMD EPYC, Intel Xeon).", "r²SCAN relaxation, 128 runs (169 atoms): 152 to 1,384 s each on 16 vCPUs (AMD EPYC, Intel Xeon).", "HSE06 single point, 4 runs (169 atoms): 619 to 763 s each on 16 vCPUs (AMD EPYC)."]}